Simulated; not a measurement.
{"formula": "Cr2O5", "space_group": "Pmmn", "property": "effective masses", "method": {"name": "r²SCAN+U+rVV10 without spin–orbit coupling or phonons, as the bare bands' conductivity masses, averaged over each edge's carriers at 300 K", "program": "The DFT code and BoltzTraP2 26.3.1"}, "notes": ["The layers lie in the ab plane.", "A carrier's mass is the harmonic mean over directions.", "The distance to the next band is the least at one k-point, among the states within 0.1 eV of the edge.", "The moments are held in their order, which a real crystal may have lost at 300 K. Another order, even of nearly the same energy, can halve or double a heavy mass.", "Values are capped at 50 mₑ. A heavier mass is only rough, and the interpolation's noise can make it far too light.", "These masses can depend strongly on the U, and with the same U two codes differed by a quarter in one of our tests. Real carriers in such a crystal may hop as small polarons, which are left out.", "Coordinates of k are in the reciprocal axes of the conventional cell.", "The remaining notes are on the crystal's structure and ground state.", "In our tests on oxides, the gap in r²SCAN with a U missed measured ones by 0.5 eV on average, and was about as often too wide as too narrow.", "r²SCAN+U+rVV10 can choose the wrong magnetic order, or give one to a crystal that really has none."], "caution": "Some of these results are doubtful; see the notes after them.", "structure": {"origin_choice": 2, "cell": {"a": 3.588, "b": 10.803, "c": 4.56}, "sites": [["Cr", "4e", 0.25, 0.0971, 0.1209], ["O", "2a", 0.25, 0.25, 0.9892], ["O", "4e", 0.25, 0.1013, 0.4597], ["O", "4e", 0.25, 0.5693, 0.9887]], "relaxed_in": "r²SCAN+U+rVV10 (U = 1 eV on Cr)", "starting_structure": "a calculated one from the Alexandria database"}, "values": {"electron_mass_mₑ": 5.2, "electron_masses_by_direction_mₑ": {"along a": 2.2, "along c": 8.6, "along b": "over 50"}, "electron_mass_within_layers_mₑ": 4.4, "electron_density_of_states_mass_mₑ": 10, "effective_density_of_conduction_states_at_300_K_per_cm3": 7.9e+20, "conduction_bottom_at": "near k = (0.37, 0.5, 0)", "distance_to_the_next_conduction_band_of_its_spin_eV": 0.0, "hole_mass_mₑ": 11, "hole_masses_by_direction_mₑ": {"along b": 5.4, "along a": 10, "along c": "over 50"}, "hole_mass_within_layers_mₑ": 7.1, "hole_density_of_states_mass_mₑ": 15, "effective_density_of_valence_states_at_300_K_per_cm3": 1.5e+21, "valence_top_at": "zone-boundary point k = (0, 0.5, 0.5)", "distance_to_the_next_valence_band_of_its_spin_eV": 0.0}, "ground_state": {"method": "r²SCAN+U+rVV10", "program": "dft", "energy_above_hull_meV_per_atom": 111, "magnetic_order": "antiferromagnetic"}, "notes_on_the_results": {"notes": ["Electrons, whose edge lies at a point near k = (0.37, 0.5, 0): 2.22 mₑ along a, 8.61 along c and 160 along b, with a harmonic mean of 5.24. Within the layers the mass runs from 2.22 mₑ along a to 160 along b, with a harmonic mean of 4.39, or 4.26 with the heavier counted as 50. Their density-of-states mass, with all bands and valleys, is 9.98 mₑ. At the edge's own wavevector, the next band of its spin lies 0.08 eV higher. Among the states within 0.1 eV of the edge, that vertical distance falls to zero.", "Holes, whose edge lies at the zone-boundary point k = (0, 0.5, 0.5): 5.42 mₑ along b, 10.3 along a and 240 along c, with a harmonic mean of 10.5. Within the layers the mass runs from 5.42 mₑ along b to 10.3 along a, with a harmonic mean of 7.11. Their density-of-states mass, with all bands and valleys, is 15.3 mₑ. At the edge's own wavevector, the next band of its spin lies 0.43 eV lower. Among the states within 0.1 eV of the edge, that vertical distance falls to zero.", "The gap of these bands, 1.55 eV, is well under HSE06's, 2.99, but HSE06 can overstate the gaps of such compounds, so either may be the nearer.", "The remaining notes are on the crystal's structure and ground state.", "Only estimates put some other structures of this formula higher, so one may still be lower. They rest on stored DFT results in the DFT code's r²SCAN+U, shifted by a fit to the scale of the DFT code's r²SCAN+U+rVV10. Only the shift depends on structures that a learned potential relaxed."], "on_the_method": {"known_error": "We have no test on magnets or on bands as narrow as its electrons' and holes', whose masses depend strongly on the functional and the U, and whose real carriers often hop as small polarons."}}, "run_times": {"this_property": ["r²SCAN+U+rVV10 single point with band energies, 6 runs (14 atoms, 216 k-points, spin-polarised): from 12 s (bands at 1 k-point) to 30 s (bands at 320 k-points) on 16 vCPUs (AMD EPYC), summing to 2.2 min.", "BoltzTraP2, band interpolation and Boltzmann transport (14 atoms, 10 bands, 610 irreducible k-points): 10 s on 4 vCPUs (AMD EPYC).", "Together these used 36 vCPU-minutes."]}}